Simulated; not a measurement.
{"formula": "BaCaSi", "space_group": "Pnma", "property": "lattice thermal conductivity", "of": {"temperature_K": 600}, "method": {"name": "the phonons' Boltzmann equation with three-phonon, four-phonon and isotope scattering, and wave-like tunnelling between branches, on forces from r²SCAN", "program": "The DFT code, phono3py 4.13 and FourPhonon 1.3, with our own scripts for the force constants", "known_error": "In our test of r²SCAN near 300 K on 7 crystals with such strongly damped phonons, it was typically a factor of 1.4 from the measured value, and mostly too low."}, "notes": ["The crystal is taken as perfectly ordered, and any mixing of its elements on one kind of site, as in a solid solution, would usually lower the conductivity, and greatly if their masses differ widely.", "The conductivity is a mean over directions, for the perfect lattice as it is at 0 K, whether or not that survives to this temperature.", "The force constants were fitted to the forces in 118 randomly displaced supercells, with Born charges found by perturbation theory with r²SCAN.", "The strongest bonds set the cubic forces' share, which says little of a loosely held atom.", "The carriers' medians are weighted by the heat that each mode carries, and that of the free path needn't be the product of the other two. These medians follow whichever modes still carry the heat, so more scattering can raise them.", "Branches are counted from the lowest at each wavevector.", "The phonons' mesh has 637 wavevectors, and a listed mode's share of the heat is that of all its equivalent wavevectors together. The modes nearest Γ also stand for the longer waves that the mesh misses, so their shares, and those of the lowest frequencies, depend on the mesh. The four-phonon rates are sampled at random, so the lifetime and share of a mode that is scattered mostly that way can be far off.", "Tunnelling between branches is in the conductivity, and is left out of the shares of the heat and of the medians.", "The grains' walls are taken to scatter every phonon. The values by axis within one grain have the bulk crystal's tunnelling.", "Wavevectors q are in the reciprocal axes of the conventional cell."], "caution": "Some of these results are doubtful; see the notes after them.", "structure": {"cell": {"a": 8.571, "b": 5.077, "c": 9.121}, "sites": [["Ba", "4c", 0.0272, 0.25, 0.1768], ["Ca", "4c", 0.1418, 0.25, 0.5755], ["Si", "4c", 0.2825, 0.25, 0.893]], "relaxed_in": "r²SCAN", "starting_structure": "a calculated one from the Materials Project"}, "values": {"conductivity_W_per_m_K": 1.0, "conductivity_by_axis_W_per_m_K": {"a": 0.91, "b": 1.1, "c": 0.98}, "isotopically_pure_conductivity_W_per_m_K": 1.0, "conductivity_in_100_nm_grains_W_per_m_K": 0.81, "conductivity_by_axis_within_one_100_nm_grain_W_per_m_K": {"a": 0.7, "b": 0.9, "c": 0.81}, "frequency_below_which_heat_is_carried_in_100_nm_grains_cm-1": {"50%": 39, "90%": 155}, "percent_of_heat_by_the_lowest_three_branches_in_100_nm_grains": 67, "lattice_thermal_diffusivity_mm2_per_s": 0.81, "isochoric_heat_capacity_MJ_per_m3_K": 1.24, "heat_carriers": {"median_free_path_nm": 20, "median_speed_km_per_s": 1.9, "median_lifetime_ps": 9.3, "percent_of_heat_capacity_that_carries_half_the_heat": 0.79}, "frequency_below_which_heat_is_carried_cm-1": {"50%": 34, "90%": 146}, "percent_of_heat_by_frequency_cm-1": {"0 to 20": 19, "20 to 40": 43, "40 to 60": 16, "60 to 80": 6, "80 to 100": 0, "100 to 120": 1, "120 to 140": 3, "140 to 160": 4, "160 to 180": 3, "over 180": 4}, "percent_of_heat_by_branch": {"1": 25, "2": 22, "3": 27, "4": 2, "5": 1, "6": 1, "7 to 36": 22}, "modes_that_carry_the_most_heat": [{"branch": 3, "at": "q = (1/7, 0, 0)", "equivalent_wavevectors": 2, "frequency_cm-1": 23, "speed_km_per_s": 4.0, "lifetime_ps": 30, "percent_of_heat": 3.7}, {"branch": 3, "at": "q = (1/7, 1/13, 0)", "equivalent_wavevectors": 4, "frequency_cm-1": 31, "speed_km_per_s": 3.9, "lifetime_ps": 18, "percent_of_heat": 3.3}, {"branch": 3, "at": "q = (1/7, 1/13, 1/7)", "equivalent_wavevectors": 8, "frequency_cm-1": 38, "speed_km_per_s": 3.7, "lifetime_ps": 10.0, "percent_of_heat": 3.0}, {"branch": 3, "at": "q = (0, 1/13, 0)", "equivalent_wavevectors": 2, "frequency_cm-1": 21, "speed_km_per_s": 4.0, "lifetime_ps": 26, "percent_of_heat": 2.9}, {"branch": 3, "at": "q = (0, 0, 1/7)", "equivalent_wavevectors": 2, "frequency_cm-1": 19, "speed_km_per_s": 3.6, "lifetime_ps": 30, "percent_of_heat": 2.7}, {"branch": 3, "at": "q = (1/7, 0, 1/7)", "equivalent_wavevectors": 4, "frequency_cm-1": 30, "speed_km_per_s": 3.7, "lifetime_ps": 14, "percent_of_heat": 2.4}, {"branch": 3, "at": "q = (0, 1/13, 1/7)", "equivalent_wavevectors": 4, "frequency_cm-1": 31, "speed_km_per_s": 4.1, "lifetime_ps": 11, "percent_of_heat": 2.1}, {"branch": 1, "at": "q = (1/7, 1/13, 1/7)", "equivalent_wavevectors": 8, "frequency_cm-1": 19, "speed_km_per_s": 2.0, "lifetime_ps": 22, "percent_of_heat": 1.9}], "heat_capacity_weighted_anharmonic_linewidth_percent_of_frequency": 4.4, "cubic_forces_at_classical_thermal_displacements_percent_of_harmonic": 27, "four_phonon_percent_of_heat_carrying_phonons_scattering": 16, "tunnelling_percent_of_conductivity": 15}, "ground_state": {"method": "r²SCAN", "program": "dft", "energy_above_hull_meV_per_atom": 0, "magnetic_order": "none"}, "notes_on_the_results": {"notes": ["The conductivity would be 18% higher without four-phonon scattering, and unchanged in the relaxation-time approximation.", "Our own correction for the longest sound waves, which phono3py's mesh samples poorly, gives 12% of the conductivity.", "Tunnelling isn't calculated again for the mean values without four-phonon scattering, with one isotope of each element and in grains, but is held at 0.15 W/(m K).", "By the fitted force constants, the lowest optical mode at Γ is 51 cm⁻¹, moving the atoms mostly along c, with 93% of its kinetic energy on Ba; and the lowest mode of the waves that double the cell, at q = (1/2, 0, 0), is 37 cm⁻¹, moving the atoms mostly along c, with 77% of its kinetic energy on Ba and 14% on Ca. Under 40 cm⁻¹ the fit can be off by tens of cm⁻¹, and can hide a weak instability.", "At 600 K its phonons are strongly damped. Heat then also shifts their frequencies, which is left out, and can change the value by a third or more.", "A separate calculation of its harmonic spectrum, by frozen waves, found no imaginary mode at its own wavevectors.", "The remaining notes are on the crystal's structure and ground state.", "In r²SCAN, a gap as narrow as this crystal's is often half the real one, or less."]}, "run_times": {"this_property": ["Drawing of randomly displaced supercells: 2 s on 4 vCPUs (AMD EPYC).", "r²SCAN single point, 122 runs: from 14 s (36 atoms, 18 k-points) to 1.8 min (60 atoms, 18 k-points) on 16 vCPUs, summing to 66 min.", "r²SCAN DFPT permittivity and Born charges with their ground state (12 atoms, 90 k-points, further k-points of its own for the field's response): 43 s on 16 vCPUs (AMD EPYC).", "phono3py and FourPhonon, phonon Boltzmann transport with three-phonon scattering and randomly sampled four-phonon processes, after a fit of force constants to given forces (12 atoms, 637 three-phonon q-points): 2.1 min on 16 vCPUs (Intel Xeon).", "Together these used 18 vCPU-hours."]}}